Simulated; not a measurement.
{"film": "Rh", "face": "Rh(211)", "precursor": "Rh(acac)(CO)2", "co_reactants": ["Si2H6"], "abbreviations": {"Hacac": "acetylacetone (enol), C5H8O2", "acac": "acetylacetonate, C5H7O2"}, "about": "A calculated cycle of thermal atomic layer deposition (ALD), in growth on one face of the film itself, so it says nothing of nucleation on another material. Its values are calculated, and use a measurement only where they say so. The precursor and the process may never have been tried, and volatility wasn't calculated. * marks an adsorbed species, (g) a gas and (s) a solid. Formulas show which atoms are joined, and no multiple bonds.", "caveat": "In rev-vdW-DF2's tests of this slab with Cl, CO and an adatom, a finer k-mesh than the energies' moved an energy of adsorption by up to 0.02 eV (1.3%), a wider cell (where the site was the same) by 0.006 eV (0.4%), and more held layers by 0.03 eV (1.7%), where the percentages are of those energies' mean size. The clean slab has no moment in rev-vdW-DF2, but r²SCAN+rVV10 has a magnetic state that is 2 meV an atom lower, which isn't used.", "series": ["Thermal ALD on Rh(211) with Si2H6, in which the metal's precursor changes", "Thermal ALD on Rh(211) from Rh(acac)(CO)2, in which the co-reactant changes", "Thermal ALD from Rh(acac)(CO)2 and Si2H6, in which the film or its face changes"], "conditions": "Rh(acac)(CO)2 at 10 Pa for 2 s, then Si2H6 at 100 Pa for 10 s, each followed by 5 s in vacuum.", "method": {"slab": "The slab was cut from the crystal at rev-vdW-DF2's lattice (a = 3.811 Å), and is 8.4 Å thick, with its lowest 50% of atoms held. It has (111) terraces three atoms wide, between (100) steps.", "dft": "Plane-wave PAW DFT in our DFT code. Each adsorbed fragment and each step was calculated alone on a slab about 11 to 14 Å wide. Learned potentials proposed poses and paths, and rev-vdW-DF2 gave the structures and the adsorbates' harmonic vibrations. r²SCAN+rVV10, optB88-vdW and RPBE are single points on those. optB88-vdW is close kin to rev-vdW-DF2, so their agreement shows little. RPBE has no dispersion, and can leave a molecule unbound on those structures, which acts as a false barrier to its landing, so its kinetics means little for bulky precursors.", "network": "The steps were listed by rule: the loss of each ligand, the scissions of small fragments, chosen transfers of H and of ligands, and the ways to volatile products. A step outside that list may be faster. A metal complex or silane that any of our cycles doses is taken only in the pose in which it lands, even where a step makes it on the face. Some have a form that is lower by 0.2 to about 2 eV, so such a step can be far too slow. A larger ligand breaks down only by the one or two routes that a rough search with the learned potential PET-MAD found easiest, and takes H in one order. That choice matters: for one Ru precursor, adding other cycles' carbon fragments cut the growth 7 to 600 times, and the precursor's own deposition thousands of times.", "rates": "Harmonic transition-state theory, on the adsorbates' own modes less a saddle's lowest, with those under 50 cm⁻¹ raised to that, and ideal gases with their full entropy. There's no tunnelling, and equivalent paths count once. Diffusion and a molecule's landing in its adsorbed state are assumed to have no barrier. An atom joins or leaves a solid, with no barrier, as a bare adatom. On a flat face a lone one usually lies well above the solid, so the last ligand may leave more easily at a real step or island. A metal atom can also do so with one of the face's O, as at a kink, and in a further run with one halogen. Either can give etching, which may or may not be real. Where DFT's layers of a compound film's own elements, or of Al or Zn, gather into islands, atoms also pass straight between those and the solids, which can speed etching as well as growth, though a step's values are a lone adatom's. Other atoms first have to leave theirs.", "simulation": "Our own mean-field rate equations, with 15 sites a nm² and nothing fitted to measurements, ran from the clean face for up to 100 cycles. Residues can go on building up for thousands, so even a growth that isn't marked as still changing may later fall, or stop. By-products never return, one with a metal, Si or B but no C or H leaves no faster than its vapour pressure in that functional allows (where it isn't also a reactant, and the calculated solids and 100 Pa of O2 can make it up; RPBE's is often many powers of ten above the others', and can give false etching), and the face keeps its structure. In a cycle, residues stay on top and block the face, and a solid that their chemical potentials favour is only noted. The precursor was also run by itself, on the steps that all its cycles on this face share, and once more with its metal's carbides, nitrides, oxides and phosphides free to grow and one atomic layer of the film within reach. Any carbon of its own can also become graphite, with no barrier, in a third such run, and in no other. In those three its own O, and its N except on a nitride, are crowded as its other fragments are. No other solid has a surface of its own, so the model can miss the growth of an oxide that ends a real window. The cycles ended sooner only where they repeated exactly, or were very slow to integrate. Any others are marked as still changing if their deposit varied by over 5% plus 0.005 atoms a nm² in the last 30, unless they swing. A swing's mean can depend on the time steps. Si or B that nothing takes up stays adsorbed, so its dose limits itself by assumption. Bare foreign adatoms that are under 1e-20 a site name no solid, unless the face also holds islands of them, or bare carbon chains.", "crowding": "A fragment's binding weakens as in DFT's layers of it, or of one with the same two or more atoms other than H, and steeply beyond the densest, which a small cell can make too sharp for a large ligand. Any other, and NH3, is raised by the layer's spreading pressure times its van der Waals footprint, and if it's volatile by at most its binding. Any attraction in DFT's layers is left out, unless single atoms gather into islands. A gas with a calculated vapour pressure counts as volatile above 1e-4 Pa, a sharp switch that can itself start or stop the growth. Only this cycle's own layers lend their curves, so another cycle on this face may crowd the same fragment differently. A molecule that may lie on top of the layer takes almost no room, so one that evaporates slowly can pile up past a layer. A metal complex's saddle is raised as its reactants are, and any other by the mean of its two sides. There are no hydrogen bonds between unlike species, so NH3 and H2O are hindered too much. In 5678 of our rev-vdW-DF2 calculations of a fragment or a saddle in a layer of another, made after this rule was chosen, the mean rise was 0.52 eV, and 0.80 eV by this rule, whose mean error was 0.50 eV (77% of the rises' mean size). 40% of those layers were of O, CO, Cl or F, and 75% on pure metals. A full layer can jam, since a step's products need their whole size in it, which can give a false lack of growth. Growth can be very sensitive to those sizes: making one residue 7% smaller cut one cycle's a hundredfold, and giving fragments that differ only in H their own sizes, in place of one, moved some onsets by over 200 K, in several functionals alike. The model also assumes that H crowds only H, that bare metal atoms crowd only each other, that a co-reactant's own O, N, halogen, Si, B, Al or Zn species crowd only each other (but for O beside a halide or oxide precursor), and that all the rest crowd each other. In DFT's layers those groups do crowd each other. The assumption stands in for a real layer's defects and for reactions on top of it, so the groups' amounts can add up to more than a real face holds. One further run has a single group. Where a layer was calculated in two cells, and its lone fragment binds more strongly in the wider one than in the narrower, that gain is left out, as is any smaller repulsion."}, "checks_against_measurements": ["This model missed our pass mark against published processes (70% of each outcome right, and temperatures within 50 K, better than guessing their median and 75% in order). So did an earlier version, whose cases guided its changes. It ran at its own doses, on flat faces, and is fitted to no case, but wasn't built blind to any. Growth counted, self-limited or not, at any temperature that the paper tried, unless one foreign solid stayed favoured. The figures are rev-vdW-DF2's. Its new cases are too few for a pass. Of 6 processes that grew the metal, it grew it in 3, but all of those are just old cases with one more dose. In 6 that grew an oxide or a nitride, it grew no metal, but nothing else either. For 7 precursors, its temperatures of decomposition were a mean 219 K from the published ones (42% of the absolute temperature; +162 K with its sign), or 120 K (23%; +40 K) if their carbon can become graphite, against 85 K for guessing their median. Many of the published ones are only upper bounds, and one is disputed. On the old cases, which are no test of the changes, it grew the metal in 19 of the 24 that did (RPBE in 4, and rev-vdW-DF2 in 2 if every adsorbate crowds every other), and wrongly in 3 of the 11 that didn't. It was off by 78 K (16%; +58 K) in 18 lowest reported temperatures of growth, against 47 K for guessing, and by 267 K (50%; +255 K) in 8 of decomposition, or 126 K (24%; +37 K) with graphite, against 86 K. Temperatures outside 50 to 650 °C count as those ends, and without graphite 9 of the 15 precursors didn't decompose below 650 °C. Most of the processes that grew the metal burn the ligands of Ru, Rh or Ir, and none confirms the model's growth from a chloride, or of a silicide or an aluminide.", "Against the tabulated enthalpies of 26 whole reactions of 12 precursors (halides, carbonyls and RuO₄), for each molecule of precursor, the mean absolute error was 1.57 eV (47% of the mean size) in rev-vdW-DF2, 1.59 (47%) in r²SCAN+rVV10, 1.94 (57%) in optB88-vdW and 1.76 (52%) in RPBE. Every one was too far uphill in every method, so the methods' spread doesn't show this error. VASP repeated three of them in all but RPBE, and was a further 0.05 to 0.36 eV uphill (2% to 13% of the error). In rev-vdW-DF2, 93 differences between them of over 0.3 eV (5.1 on average) were 15% off, and 95% had the right sign. So rev-vdW-DF2 missed our pass mark (0.5 eV and 15%). For 3 that burn two precursors' ligands, the mean absolute error was 5.53 eV (8.9% of the mean size) in rev-vdW-DF2, 4.46 (7.1%) in r²SCAN+rVV10, 5.67 (9.1%) in optB88-vdW and 4.88 (7.8%) in RPBE. So rev-vdW-DF2 missed our pass mark (the same).", "Against 15 barriers of small molecules on Ru, Rh, Ir and NiAl, derived from measurements (three are those of functionals that match molecular beams, one of them RPBE), the mean absolute error was 0.41 eV (46% of the mean size) in rev-vdW-DF2, 0.50 (55%) in r²SCAN+rVV10, 0.35 (39%) in optB88-vdW and 0.16 (18%) in RPBE. On average rev-vdW-DF2 put the 7 from the gas 0.56 eV (77%) too low, the 5 splittings on the surface 0.29 eV (31%) too low and the 3 recombinations 0.28 eV (22%) too high. In rev-vdW-DF2, 29 differences between them of over 0.2 eV (0.87 on average) were 58% off, and 86% had the right sign. So rev-vdW-DF2 missed our pass mark (0.2 eV and 25%, with differences under 50% off and 85% right in sign). RPBE met it. Trends between faces are barely tested. No measured case had a halogen, a precursor or a large ligand, or was on Mo or a silicide.", "Against 9 binding energies of H, O and small molecules on Ru, Rh and Ir, derived from measurements, the mean absolute error was 0.33 eV (29% of the mean size) in rev-vdW-DF2, 0.49 (43%) in r²SCAN+rVV10, 0.33 (29%) in optB88-vdW and 0.29 (25%) in RPBE. In rev-vdW-DF2, all of them were too strong. RPBE's error is mostly that of NH₃ and two alkanes, which it binds too weakly or not at all. In rev-vdW-DF2, 7 differences between them of over 0.2 eV (0.61 on average) were 25% off, and 100% had the right sign. So rev-vdW-DF2 missed our pass mark (0.2 eV and 25%, with differences under 50% off and 85% right in sign). Trends between faces are barely tested. No measured case had a halogen, a precursor or a large ligand, or was on Mo or a compound."], "this_network": {"fragments": 68, "steps": {"with a saddle": 91, "with no saddle on their lowest proposed path": 2, "with an estimated top": 1, "dropped, since a fragment of theirs falls apart by itself": 4}, "layers": 14}, "how_steps_are_given": "Each functional's list is the reaction energy and the barrier (electronic, in eV), and log10 of the rate constant per second at 200, 300 and 400 °C. All are for the bare face, and count from reactants that lie apart, so crowding changes them. A rate is the constant times each reactant's coverage, and a landing's is for one site at its dose's pressure. The bonds and the prefactor are rev-vdW-DF2's, and the prefactor goes with the electronic barrier at 300 °C. The lists of fastest steps rank only scissions, chosen transfers and desorption, and not additions or most other reverse steps, which may be faster.", "cycle": {"simulation": "rev-vdW-DF2's at 400 °C", "outcome": "no growth of Rh, with solid Rh3Si4 favoured", "route": "A closed route for one unit of film, which doesn't run at any useful rate. It's pieced together from the commonest steps in any of that simulation's cycles, with a preference for taking up a co-reactant and for ordinary by-products. On balance this route takes up no Si2H6.", "net": {"reaction": "Rh(acac)(CO)2(g) → Rh(s) + 3/2 C2H2(g) + 4 CO(g) + 2 H2(g)", "electronic energy, and free energy at 200, 300 and 400 °C with each gas at 1 bar, in eV": {"rev-vdW-DF2": [8.03, 2.73, 1.8, 0.86], "r²SCAN+rVV10": [8.67, 3.37, 2.44, 1.5], "optB88-vdW": [7.82, 2.52, 1.59, 0.65], "RPBE": [7.28, 1.98, 1.04, 0.11]}, "agreement": "The functionals agree on the sign at 300 °C, where they differ by up to 1.40 eV, or 82% of its mean size.", "by_other_methods": {"about": "Enthalpy at 298 K, partly from measurement. The gases and the solid's free atoms are in each method, in Gaussians, with rev-vdW-DF2's vibrations. The atoms condense by their elements' measured enthalpies of sublimation (CRC Handbook, 2000), and a compound forms from its elements in rev-vdW-DF2. It has no spin–orbit coupling, whose lowering of a heavy atom would put deposition further downhill. No rate or simulation uses it. Against the tabulated enthalpies of 12 reductions of gaseous halides and oxides by H₂, the mean absolute error was 0.46 eV (20% of the mean size) in ωB97M-V, 0.55 (23%) in ωB97M(2) and 0.35 (15%) in CCSD(T). So ωB97M-V missed our pass mark (0.5 eV and 15%). On the 26 reactions by which the slabs' methods were checked, the mean absolute error was 0.72 eV (21% of the mean size) in ωB97M-V, 0.85 (25%) in ωB97M(2) and 0.32 (9.4%) in CCSD(T). On the 3 that burn ligands, the mean absolute error was 1.68 eV (2.7% of the mean size) in ωB97M-V, 1.68 (2.7%) in ωB97M(2) and 0.32 (2.1%) in CCSD(T) (on the 1 that gave a value). No scored case had Rh or Ir.", "enthalpy_at_25_°C_eV": {"CCSD(T)": 5.59, "ωB97M-V": 5.53, "ωB97M(2)": 6.01}}}, "doses": [{"dose": "Rh(acac)(CO)2", "sum": "Rh(acac)(CO)2(g) → Rh(s) + 3/2 C2H2(g) + 4 CO(g) + 2 H2(g)", "steps": [{"step": "Rh(acac)(CO)2(g) → Rh(acac)(CO)2*", "rev-vdW-DF2": [-4.12, 0.0, 3.7, 3.7, 3.6], "r²SCAN+rVV10": [-4.77, 0.0, 3.7, 3.7, 3.6], "optB88-vdW": [-4.07, 0.0, 3.7, 3.7, 3.6], "RPBE": [-1.68, 0.0, 3.7, 3.7, 3.6]}, {"step": "Rh(acac)(CO)2* → Rh(CH3C(O)CHC(CH2)O)(CO)2* + H*", "rev-vdW-DF2": [-0.28, 0.53, 8.1, 8.8, 9.3], "r²SCAN+rVV10": [-0.4, 0.47, 8.7, 9.3, 9.8], "optB88-vdW": [-0.18, 0.67, 6.5, 7.5, 8.2], "RPBE": [0.03, 0.84, 4.7, 6.0, 7.0], "bonds_at_the_saddle": "C–H 1.47 Å", "log10_prefactor": 13.4}, {"step": "Rh(CH3C(O)CHC(CH2)O)(CO)2* → Rh(CO)2* + CH3C(O)CHC(CH2)O*", "rev-vdW-DF2": [-0.23, 0.62, 5.3, 6.5, 7.3], "r²SCAN+rVV10": [-0.25, 0.65, 5.0, 6.2, 7.1], "optB88-vdW": [-0.2, 0.56, 6.0, 7.0, 7.7], "RPBE": [-0.37, 0.61, 5.4, 6.6, 7.3], "bonds_at_the_saddle": "Rh–O 3.41 Å", "log10_prefactor": 11.9}, {"step": "CH3C(O)CHC(CH2)O* → CH2C(O)CHC(CH2)O* + H*", "rev-vdW-DF2": [-0.23, 0.53, 8.3, 9.0, 9.6], "r²SCAN+rVV10": [-0.37, 0.48, 8.8, 9.4, 9.9], "optB88-vdW": [-0.19, 0.59, 7.7, 8.5, 9.2], "RPBE": [0.18, 0.84, 5.0, 6.4, 7.3], "bonds_at_the_saddle": "C–H 1.42 Å", "log10_prefactor": 13.7}, {"step": "CH2C(O)CHC(CH2)O* → CH2C(O)CHC(CH)O* + H*", "rev-vdW-DF2": [-0.08, 0.58, 8.1, 9.0, 9.6], "r²SCAN+rVV10": [-0.18, 0.55, 8.4, 9.3, 9.8], "optB88-vdW": [0.03, 0.69, 6.9, 8.0, 8.8], "RPBE": [0.11, 0.78, 6.0, 7.3, 8.1], "bonds_at_the_saddle": "C–H 1.61 Å", "log10_prefactor": 14.1}, {"step": "CH2C(O)CHC(CH)O* → CH2C(O)CHC(C)O* + H*", "rev-vdW-DF2": [-0.25, 0.59, 8.3, 9.2, 9.8], "r²SCAN+rVV10": [-0.29, 0.62, 8.0, 9.0, 9.6], "optB88-vdW": [-0.18, 0.69, 7.2, 8.3, 9.1], "RPBE": [-0.32, 0.57, 8.6, 9.4, 10.0], "bonds_at_the_saddle": "C–H 1.46 Å", "log10_prefactor": 14.4}, {"step": "CH2C(O)CHC(C)O* → CHC(O)CHC(C)O* + H*", "rev-vdW-DF2": [0.17, 0.86, 5.3, 6.6, 7.6], "r²SCAN+rVV10": [0.09, 0.85, 5.4, 6.7, 7.7], "optB88-vdW": [0.29, 0.99, 4.0, 5.6, 6.7], "RPBE": [0.39, 1.09, 2.9, 4.7, 6.0], "bonds_at_the_saddle": "C–H 1.61 Å", "log10_prefactor": 14.2}, {"step": "CHC(O)CHC(C)O* → CC(O)CHC(C)O* + H*", "rev-vdW-DF2": [-0.59, 0.54, 9.0, 9.8, 10.4], "r²SCAN+rVV10": [-0.66, 0.52, 9.1, 9.9, 10.4], "optB88-vdW": [-0.49, 0.62, 8.1, 9.0, 9.7], "RPBE": [-0.63, 0.51, 9.3, 10.0, 10.6], "bonds_at_the_saddle": "C–H 1.53 Å", "log10_prefactor": 14.5}, {"step": "CC(O)CHC(C)O* → CHC(C)O* + CCO*", "rev-vdW-DF2": [0.15, 1.38, 0.2, 2.7, 4.5], "r²SCAN+rVV10": [0.2, 1.6, -2.2, 0.8, 2.8], "optB88-vdW": [0.11, 1.29, 1.1, 3.5, 5.1], "RPBE": [-0.28, 1.0, 4.3, 6.1, 7.3], "bonds_at_the_saddle": "C–C 1.95 Å", "log10_prefactor": 14.8}, {"step": "Rh(CO)2* → Rh(CO)* + CO*", "rev-vdW-DF2": [-0.12, 0.19, 10.4, 10.7, 11.0], "r²SCAN+rVV10": [-0.1, 0.2, 10.3, 10.7, 10.9], "optB88-vdW": [-0.12, 0.18, 10.5, 10.9, 11.1], "RPBE": [-0.19, 0.2, 10.3, 10.7, 11.0], "bonds_at_the_saddle": "Rh–C 2.98 Å", "log10_prefactor": 12.4}, {"step": "CHC(C)O* → CCO* + CH*", "rev-vdW-DF2": [-0.44, 0.91, 4.3, 5.9, 7.1], "r²SCAN+rVV10": [-0.55, 0.96, 3.8, 5.5, 6.7], "optB88-vdW": [-0.31, 1.03, 3.0, 4.9, 6.2], "RPBE": [-0.28, 1.11, 2.2, 4.2, 5.6], "bonds_at_the_saddle": "C–C 1.88 Å", "log10_prefactor": 13.9}, {"step": "Rh(CO)* → Rh* + CO*", "rev-vdW-DF2": [-0.03, 0.23, 10.4, 10.9, 11.2], "r²SCAN+rVV10": [-0.03, 0.24, 10.4, 10.9, 11.2], "optB88-vdW": [-0.07, 0.19, 10.9, 11.3, 11.5], "RPBE": [-0.05, 0.16, 11.2, 11.5, 11.7], "bonds_at_the_saddle": "Rh–C 2.53 Å", "log10_prefactor": 12.9}, {"step": "CCO* → CO* + C*", "times": "2", "rev-vdW-DF2": [-0.96, 0.45, 8.7, 9.5, 10.1], "r²SCAN+rVV10": [-1.08, 0.47, 8.5, 9.4, 10.0], "optB88-vdW": [-0.93, 0.45, 8.7, 9.5, 10.1], "RPBE": [-1.0, 0.44, 8.8, 9.6, 10.2], "bonds_at_the_saddle": "C–C 1.90 Å", "log10_prefactor": 13.5}, {"step": "CO* → CO(g)", "times": "4", "rev-vdW-DF2": [2.17, 2.17, -6.7, -2.8, -0.1], "r²SCAN+rVV10": [2.37, 2.37, -8.8, -4.5, -1.6], "optB88-vdW": [2.11, 2.11, -6.1, -2.3, 0.3], "RPBE": [1.76, 1.76, -2.3, 0.9, 3.0], "log10_prefactor": 16.3}, {"step": "CH* → C* + H*", "rev-vdW-DF2": [-0.16, 0.72, 6.8, 7.9, 8.7], "r²SCAN+rVV10": [-0.24, 0.72, 6.8, 7.9, 8.7], "optB88-vdW": [-0.09, 0.81, 5.8, 7.1, 8.0], "RPBE": [-0.11, 0.77, 6.2, 7.5, 8.3], "bonds_at_the_saddle": "C–H 1.37 Å", "log10_prefactor": 14.2}, {"step": "2 C* → C2*", "times": "3/2", "rev-vdW-DF2": [0.57, 2.02, -8.1, -4.4, -1.8], "r²SCAN+rVV10": [0.72, 2.25, -10.6, -6.4, -3.5], "optB88-vdW": [0.42, 1.91, -7.0, -3.4, -1.0], "RPBE": [0.5, 1.9, -6.9, -3.4, -0.9], "bonds_at_the_saddle": "C–C 1.93 Å", "log10_prefactor": 13.3}, {"step": "C2* + H* → CHC*", "times": "3/2", "rev-vdW-DF2": [-0.39, 0.66, 6.0, 7.2, 8.1], "r²SCAN+rVV10": [-0.32, 0.73, 5.3, 6.6, 7.6], "optB88-vdW": [-0.44, 0.67, 5.9, 7.2, 8.0], "RPBE": [-0.48, 0.65, 6.1, 7.3, 8.2], "bonds_at_the_saddle": "C–H 1.56 Å", "log10_prefactor": 13.1}, {"step": "CHC* + H* → C2H2*", "times": "3/2", "rev-vdW-DF2": [0.43, 0.64, 6.3, 7.5, 8.3], "r²SCAN+rVV10": [0.5, 0.68, 5.8, 7.1, 8.0], "optB88-vdW": [0.37, 0.65, 6.1, 7.3, 8.2], "RPBE": [0.44, 0.64, 6.2, 7.4, 8.3], "bonds_at_the_saddle": "C–H 1.55 Å", "log10_prefactor": 13.1}, {"step": "C2H2* → C2H2(g)", "times": "3/2", "rev-vdW-DF2": [3.15, 3.15, -16.0, -10.2, -6.2], "r²SCAN+rVV10": [3.5, 3.5, -19.7, -13.3, -8.8], "optB88-vdW": [2.98, 2.98, -14.2, -8.7, -4.9], "RPBE": [2.25, 2.25, -6.4, -2.3, 0.5], "log10_prefactor": 17.5}, {"step": "2 H* → H2*, with no saddle by assumption", "times": "2", "note": "Many starts of H2* fell apart as they relaxed on the learned potential PET-MAD, so the simulation lets it split and rejoin with no saddle, beside any path that has one. DFT didn't test that.", "reaction_energy_eV": {"rev-vdW-DF2": 0.54, "r²SCAN+rVV10": 0.6, "optB88-vdW": 0.52, "RPBE": 0.48}}, {"step": "H2* → H2(g)", "times": "2", "rev-vdW-DF2": [0.59, 0.59, 8.3, 9.3, 10.0], "r²SCAN+rVV10": [0.75, 0.75, 6.5, 7.8, 8.7], "optB88-vdW": [0.52, 0.52, 9.0, 9.8, 10.4], "RPBE": [0.38, 0.38, 10.5, 11.1, 11.5], "log10_prefactor": 14.4}, {"step": "Rh* → Rh(s)", "reaction_energy_eV": {"rev-vdW-DF2": -0.4, "r²SCAN+rVV10": -0.39, "optB88-vdW": -0.38, "RPBE": -0.34}}]}]}, "competing_reactions": {"fastest_steps_of_each_reactant_and_ligand": {"Rh(acac)(CO)2*": [{"step": "Rh(acac)(CO)2* → Rh(acac)(CO)* + CO*", "rev-vdW-DF2": [-0.26, 0.12, 11.9, 12.1, 12.2], "r²SCAN+rVV10": [-0.26, 0.13, 11.8, 12.0, 12.2], "optB88-vdW": [-0.25, 0.11, 12.0, 12.2, 12.3], "RPBE": [-0.38, 0.07, 12.3, 12.5, 12.6], "bonds_at_the_saddle": "Rh–C 2.44 Å", "log10_prefactor": 13.1}, {"step": "Rh(acac)(CO)2* → Rh(CO)2* + acac*", "rev-vdW-DF2": [-0.29, 0.33, 9.1, 9.7, 10.1], "r²SCAN+rVV10": [-0.34, 0.34, 9.0, 9.6, 10.0], "optB88-vdW": [-0.22, 0.36, 8.8, 9.4, 9.9], "RPBE": [-0.38, 0.39, 8.5, 9.2, 9.7], "bonds_at_the_saddle": "Rh–O 2.88 Å", "log10_prefactor": 12.6}, {"step": "Rh(acac)(CO)2* → Rh(CH3C(O)CHC(CH2)O)(CO)2* + H*", "values": "as above"}, {"step": "Rh(acac)(CO)2* → Rh(acac)(CO)2(g)", "rev-vdW-DF2": [4.12, 4.12, -25.6, -18.0, -12.7], "r²SCAN+rVV10": [4.77, 4.77, -32.5, -23.7, -17.5], "optB88-vdW": [4.07, 4.07, -25.2, -17.6, -12.3], "RPBE": [1.68, 1.68, 0.3, 3.4, 5.6], "log10_prefactor": 18.2}], "acac*": [{"step": "acac* → CH3C(O)CHC(CH2)O* + H*", "rev-vdW-DF2": [-0.22, 0.56, 7.7, 8.5, 9.0], "r²SCAN+rVV10": [-0.31, 0.52, 8.1, 8.8, 9.3], "optB88-vdW": [-0.15, 0.68, 6.4, 7.4, 8.2], "RPBE": [0.04, 0.82, 4.9, 6.2, 7.1], "bonds_at_the_saddle": "C–H 1.45 Å", "log10_prefactor": 13.4}], "CO*": [{"step": "CO* → C* + O*", "rev-vdW-DF2": [0.45, 1.7, -5.8, -2.8, -0.6], "r²SCAN+rVV10": [0.34, 1.67, -5.5, -2.5, -0.4], "optB88-vdW": [0.59, 1.78, -6.7, -3.5, -1.2], "RPBE": [0.75, 2.07, -9.8, -6.0, -3.4], "bonds_at_the_saddle": "C–O 2.04 Å", "log10_prefactor": 12.2}, {"step": "CO* → CO(g)", "values": "as above"}]}, "the_precursor_alone": {"about": "One dose and purge of the precursor on the clean face at 400 °C, in rev-vdW-DF2's simulation.", "gases_given_off_less_taken_up_per_nm2": {"CO(g)": 15, "H2(g)": 14, "Rh(acac)(CO)2(g)": -3.9}, "left_on_each_nm2": {"C2*": 4.2, "C*": 3.1}, "one_of_its_routes": "Rh(acac)(CO)2(g) → Rh(s) + 4 CO(g) + 7/2 H2(g) + 3/2 C2*", "steps": [{"step": "Rh(acac)(CO)2(g) → Rh(acac)(CO)2*", "values": "as above"}, {"step": "Rh(acac)(CO)2* → Rh(CO)2* + acac*", "values": "as above"}, {"step": "acac* → CH3C(O)CHC(CH2)O* + H*", "values": "as above"}, {"step": "CH3C(O)CHC(CH2)O* → CH2C(O)CHC(CH2)O* + H*", "values": "as above"}, {"step": "CH2C(O)CHC(CH2)O* → CH2C(O)CHC(CH)O* + H*", "values": "as above"}, {"step": "CH2C(O)CHC(CH)O* → CH2C(O)CHC(C)O* + H*", "values": "as above"}, {"step": "CH2C(O)CHC(C)O* → CHC(O)CHC(C)O* + H*", "values": "as above"}, {"step": "CHC(O)CHC(C)O* → CC(O)CHC(C)O* + H*", "values": "as above"}, {"step": "CC(O)CHC(C)O* → CHC(C)O* + CCO*", "values": "as above"}, {"step": "Rh(CO)2* → Rh(CO)* + CO*", "values": "as above"}, {"step": "CHC(C)O* → CCO* + CH*", "values": "as above"}, {"step": "Rh(CO)* → Rh* + CO*", "values": "as above"}, {"step": "CCO* → CO* + C*", "times": "2", "values": "as above"}, {"step": "CO* → CO(g)", "times": "4", "values": "as above"}, {"step": "CH* → C* + H*", "values": "as above"}, {"step": "2 C* → C2*", "times": "3/2", "values": "as above"}, {"step": "2 H* → H2*, with no saddle by assumption", "times": "7/2", "values": "as above"}, {"step": "H2* → H2(g)", "times": "7/2", "values": "as above"}, {"step": "Rh* → Rh(s)", "values": "as above"}]}, "by_thermodynamics": {"about": "Each reactant's most favourable overall reaction by itself or with the film, whatever its rate, among the calculated solids and this network's gases, by rev-vdW-DF2's free energy at 300 °C.", "Rh(acac)(CO)2": {"reaction": "Rh(acac)(CO)2(g) → Rh(s) + 13/4 C(s) + 2 CO2(g) + 7/4 CH4(g)", "electronic energy, and free energy at 200, 300 and 400 °C with each gas at 1 bar, in eV": {"rev-vdW-DF2": [-2.56, -4.16, -4.47, -4.76], "r²SCAN+rVV10": [-2.56, -4.16, -4.46, -4.75], "optB88-vdW": [-2.48, -4.07, -4.38, -4.67], "RPBE": [-2.2, -3.8, -4.1, -4.4]}, "agreement": "The functionals agree on the sign at 300 °C, where they differ by up to 0.37 eV, or 9% of its mean size."}, "Si2H6": {"reaction": "4 Rh(s) + Si2H6(g) → 2 Rh2Si(s) + 3 H2(g)", "electronic energy, and free energy at 200, 300 and 400 °C with each gas at 1 bar, in eV": {"rev-vdW-DF2": [-4.72, -5.75, -5.93, -6.13], "r²SCAN+rVV10": [-5.0, -6.02, -6.21, -6.4], "optB88-vdW": [-4.33, -5.35, -5.54, -5.74], "RPBE": [-4.35, -5.38, -5.56, -5.76]}, "agreement": "The functionals agree on the sign at 300 °C, where they differ by up to 0.67 eV, or 12% of its mean size."}}, "decomposition_in_the_gas": {"method": "Single points in Gaussian bases in our DFT code, on PBE0-D3(BJ) structures, for the single steps that a search with the learned potential OrbMol-v2 found likeliest. Saddles have transition-state theory's rates, and bonds that break without one a ceiling, from rejoining at every collision. The rates are for 10 Pa of the vapour in 100 Pa of N2, and are forward ones alone, so less is lost where the products rejoin. Surfaces, chains and routes of several steps aren't counted, and can be far faster. Against 5 measured rates of silanes' and aluminium alkyls' eliminations at high pressure, the rates were off by a mean factor of 18.1 in ωB97M-V, 19.8 in PBE0-D3(BJ) and 86.0 in r²SCAN-D4. As free-energy barriers, in ωB97M-V, 8 differences between them of over 0.2 eV (0.68 on average) were 29% off, and 100% had the right sign. So ωB97M-V missed our pass mark (tenfold, with differences under 50% off and 85% right in sign). No transition metal's rate was checked, nor the slowing at low pressure. These rates aren't in the simulation.", "Rh(acac)(CO)2": {"no_result": "It isn't given here."}, "Si2H6": {"fastest_at_400_°C": "Si2H6 → SiH4 + SiH2", "doubts": ["Some of these results are doubtful; see the notes after them."], "log10 of the calculated channels' forward rate per second at 200, 300 and 400 °C": {"ωB97M-V": [-7.6, -3.8, -1.2], "PBE0-D3(BJ)": [-9.8, -5.4, -2.5], "r²SCAN-D4": [-9.9, -5.5, -2.6], "ωB97M(2)": [-8.0, -4.1, -1.5], "CCSD(T)": [-8.0, -4.1, -1.5]}, "notes_on_the_results": {"doubts": ["This molecule is one of the check's. At 327 °C and high pressure, ωB97M-V's rate for single molecules is 25 times too fast."]}}}}, "simulated_growth": {"about": "Simulated every 25 °C. Growth is the metal's atoms a nm² in the last cycle, and counts from 0.15. It's unlimited, as in chemical vapour deposition, if it's over 30 or if a dose of the precursor by itself still deposits over a quarter as much after 200 to 1,900 s of it, on the shared steps, which lack any traps or routes that this cycle's add. That deposit may then still be changing, by tenfold or more. What one reactant deposits otherwise is named at about that share, and etching is a net loss of the metal. Such rates assume an endless supply of gas. Self-limited growth needn't be saturated, since the cycle may clear the residues that stop a reactant by itself. A window is where growth is self-limited, the metal's share of the deposit is within 9 at.% of the film's, the precursor doesn't go on depositing with its residues, and no foreign solid is named. One is named only if it's favoured at the end of every dose (in unlimited growth, of the precursor's), among the elements and the incomplete set of compounds, nearly all binary, that were calculated. The face also has to hold over one atom a nm² of each of its foreign elements, even if only in whole ligands, so a solid may be favoured within a window too. Of several, the one that gains most for each of its atoms is named, though another may be more stable. All four functionals put every checked deposition from a halide, a carbonyl or RuO4 too far uphill, by about half of its enthalpy's mean size, so a lack of growth, or etching, may be false even where they agree.", "doubt": "In the model all sites are alike, and each fragment and top has the best place that was found, so on this face every site can act as the step's edge, and the terraces have no paths of their own. As the precursor lands, a ligand already lets go of much of its hold on the metal, so its binding includes that, and its first barriers aren't those of the whole molecule. Whether a search finds such a form is partly chance, and can make similar precursors' binding differ by over 2 eV. The precursor's carbon has no sink in the model's main runs, so any that stays shuts the face, and limits the growth by assumption. A lack of deposition by the precursor alone, or a window's upper end, is therefore no sign that it's stable. In the other limit, if its carbon can also become graphite with no barrier, which may be too easy, the precursor alone first goes on depositing at 125 °C in rev-vdW-DF2. Only bare C atoms and chains become graphite, so any other fragments can jam the face, and delay that by over 100 K. Near or below the simulated amounts of C* and Si*, DFT's layers rebuild the face or react, so their saturation is unsure, and a real face may go on reacting.", "rev-vdW-DF2": {"outcomes": {"50 to 75 °C": "no growth of Rh, with solid RhSi favoured", "100 to 200 °C": "no growth of Rh, with solid SiC favoured", "225 to 250 °C": "no growth of Rh, with solid RhSi favoured", "275 to 300 °C": "no growth of Rh, with solid Rh3Si4 favoured", "325 to 350 °C": "no growth of Rh, with solid RhSi favoured", "375 to 575 °C": "no growth of Rh, with solid Rh3Si4 favoured", "600 to 650 °C": "no growth of Rh, with solid Si favoured"}, "°C": [100, 150, 200, 250, 300, 350, 400], "Rh in a cycle": [0, 0, 0, 0, 0, 0, 0], "Rh from the precursor alone, with no sink for its carbon": [0.0072, 0, 0, 0, 0, 0, 0], "Rh from the precursor alone, if its residues can form solids, and its carbon graphite, with no barrier": [0.021, 5.1, 26, 460, 5600, 45000, 130000], "C left in broken ligands by its first dose": [9.9, 13, 11, 11, 11, 11, 12], "at_400_°C_where_the_cycles_give_no_growth": {"left_on_each_nm2": {"Si*": 24, "C2*": 5.4, "C*": 2.8}, "most_limiting_step": "The face is still slowly filling with C, of which the doses remove less than they bring."}}, "r²SCAN+rVV10": {"outcomes": {"50 to 75 °C": "no growth of Rh, with solid RhSi favoured", "100 to 125 °C": "no growth of Rh, with solid Rh3Si4 favoured", "150 to 225 °C": "no growth of Rh, with solid SiC favoured", "250 to 475 °C": "no growth of Rh, with solid Rh3Si4 favoured", "500 to 650 °C": "no growth of Rh, with solid Si favoured"}, "°C": [100, 150, 200, 250, 300, 350, 400], "Rh in a cycle": [0, 0, 0, 0, 0, 0, 0], "Rh from the precursor alone, with no sink for its carbon": [0.0054, 0, 0, 0, 0.0071, 0, 0], "Rh from the precursor alone, if its residues can form solids, and its carbon graphite, with no barrier": [0.01, 0.39, 6.6, 37, 480, 4700, 33000], "C left in broken ligands by its first dose": [12, 12, 13, 11, 11, 11, 12], "at_400_°C_where_the_cycles_give_no_growth": {"left_on_each_nm2": {"Si*": 24, "C2*": 5.3, "C*": 3.2}, "most_limiting_step": "The face is still slowly filling with C, of which the doses remove less than they bring."}}, "optB88-vdW": {"outcomes": {"50 to 575 °C": "no growth of Rh, with solid SiC favoured", "600 to 650 °C": "no growth of Rh, with solid Si favoured"}, "°C": [100, 150, 200, 250, 300, 350, 400], "Rh in a cycle": [0, 0, 0, 0, 0, 0, 0], "Rh from the precursor alone, with no sink for its carbon": [0, 0, 0, 0, 0, 0, 0], "Rh from the precursor alone, if its residues can form solids, and its carbon graphite, with no barrier": [0, 6.0, 7.6, 58, 850, 9100, 89000], "C left in broken ligands by its first dose": [10, 15, 14, 11, 11, 12, 13], "at_400_°C_where_the_cycles_give_no_growth": {"left_on_each_nm2": {"Si*": 24, "C2*": 5.7, "C*": 2.5}, "most_limiting_step": "None was found within a few cycles, but making C2H2* → C2H2(g) ten times faster both ways helps later. Over the last 20 of 200 more cycles the mean growth is 0.049 with that haste, and 0.00036 without. No other step was followed so long."}}, "RPBE": {"outcomes": {"50 to 650 °C": "no growth of Rh, with solid RhSi favoured"}, "°C": [100, 150, 200, 250, 300, 350, 400], "Rh in a cycle": [0, 0, 0, 0, 0, 0, 0], "Rh from the precursor alone, with no sink for its carbon": [0, 0, 0, 0, 0, 0, 0], "Rh from the precursor alone, if its residues can form solids, and its carbon graphite, with no barrier": [0.082, 5.4, 64, 900, 6900, 34000, 100000], "still_changing_in_the_last_cycle": "75 °C", "C left in broken ligands by its first dose": [6.0, 13, 11, 9.6, 9.4, 9.3, 8.9], "at_400_°C_where_the_cycles_give_no_growth": {"left_on_each_nm2": {"Si*": 24, "C*": 6.1, "C2*": 1.4, "Rh*": 0.079}, "most_limiting_step": "The face is still slowly filling with C, of which the doses remove less than they bring."}}, "rev-vdW-DF2, if every adsorbate crowds every other": {"50 to 175 °C": "no growth of Rh, with solid C favoured", "200 to 650 °C": "no growth of Rh, with solid RhSi favoured"}}, "one_simulated_cycle": {"about": "Cycle 100 of rev-vdW-DF2's simulation at 400 °C, on each nm². Only the largest amounts are given.", "doses": [{"dose": "Rh(acac)(CO)2", "gases_given_off_less_taken_up": {"CO(g)": 0.0061, "H2(g)": 0.0052}, "left_after_its_purge": {"Si*": 24, "C2*": 5.4, "C*": 2.8}}, {"dose": "Si2H6", "gases_given_off_less_taken_up": {}, "left_after_its_purge": {"Si*": 24, "C2*": 5.4, "C*": 2.8}}]}, "simulated_window_up_to_400_°C": {"rev-vdW-DF2": "none", "r²SCAN+rVV10": "none", "optB88-vdW": "none", "RPBE": "none", "agreement": "No functional has one.", "rev-vdW-DF2, if every adsorbate crowds every other": "none"}}